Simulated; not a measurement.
{"material": "amorphous SiO₂/largely crystalline HfO₂ with an oxide layer of 75% U and 25% B", "family": "dipole layers between amorphous silica and largely crystalline hafnia", "design": {"dopant": "U", "codopant": "B", "share": 25}, "added_cations_1e14_per_cm2": {"B": 1.81, "U": 5.44}, "method": "Learned potentials made this structure. NEP89 quenched the two films, and PET-MAD relaxed them, and then, with every mass set to 25 u, melted the middle of the stack at 5000 K, held it at 3200 K for 4.5 ps, cooled it to 1400 K in 9 ps and then to 100 K, and relaxed it. r²SCAN at 500 eV (PAW, Γ point, dipole correction) then relaxed it for up to 12 steps, towards 0.12 eV/Å. Atoms tagged 0 stayed where the potentials put them, and those tagged 2 moved as one body. The undoped stacks' and crystalline oxides' values were calculated beforehand in the DFT code, with the same PAW files. A threshold shift is the vacuum step of a blank, which is the same stack with a layer of HfO₂, less this stack's.", "check_against_measurements": "This method missed its check: for six elements, differences between mean shifts were 0.32 V off, where 0.25 was allowed and predicting no change gives 0.44. That supports a large change's direction, and not its size. The other quantities are unchecked. No measured shift was compared for B. No measured shift was compared for U.", "limits": "There is no silicon channel, gate metal or fixed charge, and the layer was put at the interface by hand. The potentials have no explicit long-range electrostatics. PET-MAD's energies favour large dipoles more than r²SCAN's do, so it probably exaggerates differences between layers. The slab's free faces can set its gap. The melt's height is fixed by an assumed volume for each oxide, which the added thickness mostly repeats.", "note": "This is one small glass. Its step scatters from glass to glass by 0.6 to 1.2 V, depending on the layer, so only the mean of many is a prediction. A state's shares are as the DFT code divides it among the atoms, and another division would give other shares.", "zero_of_the_shifts": "The blank only adds HfO₂ to HfO₂, which should shift nothing, yet its vacuum step lies 0.26 ± 0.05 V from that of the stack with no layer, for an unknown cause. So the zero of these shifts is unsure by about that much, and those from the blank were mostly more negative than the measured ones.", "threshold_shift_of_all_cells_V": {"mean": -0.336, "standard_error": 0.064, "cells": 117, "mean_from_the_stack_with_no_layer": -0.076}, "r2SCAN": {"vacuum_step_hafnia_less_silica_eV": -2.373, "slab_gap_eV": 0.758, "highest_filled_state_shares": {"O": 0.78, "Si": 0.01, "Hf": 0.0, "B": 0.01, "U": 0.19}, "lowest_empty_state_shares": {"O": 0.1, "Si": 0.0, "Hf": 0.0, "B": 0.0, "U": 0.9}, "threshold_shift_V": 0.544, "largest_force_left_eV_per_angstrom": 0.427, "dopants": {"B": {"effective_coordination_number": 2.95, "oxygen_bond_angstrom": 1.375, "share_of_its_oxygens_on_Si": 0.17, "share_of_its_oxygens_on_Hf": 0.67}, "U": {"effective_coordination_number": 4.34, "oxygen_bond_angstrom": 2.005, "share_of_its_oxygens_on_Si": 0.22, "share_of_its_oxygens_on_Hf": 0.52}}, "Si_O_Si_bridges": 43, "oxygens_on_one_Si": 10, "O_O_bonds": 0}, "structure_from_the_learned_potentials": {"cell_angstrom": [10.5, 10.5, 30.0], "elements": "O O Si O O Si O O O O Si Si O Si O O Si Si Si O Si O O O Si Si O O O O Si Si O O O O Si O O O O O Si O Si Si O Si O O O O Si O O O O O O O O Si O Si Si Si O O Si O O O O O Hf O O O O O O Hf Hf Hf Hf O Hf Hf O O O O O O O Hf O Hf O O O O O O Hf O Hf Hf O O Hf O Hf O O O O O Hf Hf Hf O O Hf O O O Hf O O O Hf Hf O O Hf O O O O Hf Hf O O O B U U O O O O O O O O U O O O U B U O O O O O O O U O O", "tags": "10011100110111100111001010010100011010000001010000110001011001111111010121122121211112211111222221211221122211222122111111112222111221221211222211111111111111111111111111111", "positions_angstrom": [[8.781, 3.276, 12.206], [4.109, 6.675, 7.328], [1.584, 4.051, 7.851], [9.45, 7.884, 11.157], [6.795, 4.443, 10.99], [2.911, 3.306, 10.336], [2.352, 7.379, 5.575], [8.678, 5.124, 7.468], [5.165, 0.321, 10.052], [8.696, 3.405, 9.532], [1.629, 8.667, 6.296], [6.776, 6.482, 14.624], [1.472, 7.716, 10.624], [1.507, 8.888, 9.485], [5.39, 9.713, 14.321], [1.655, 8.47, 7.922], [7.398, 9.168, 8.384], [0.354, 7.328, 11.773], [6.165, 8.854, 13.134], [4.916, 1.198, 12.52], [3.836, 0.393, 6.153], [2.869, 3.189, 7.383], [2.623, 3.665, 11.904], [0.127, 3.354, 7.687], [4.704, 0.738, 14.063], [7.943, 5.652, 6.104], [7.91, 9.407, 5.284], [0.112, 9.705, 9.638], [6.96, 10.434, 7.464], [0.546, 8.081, 13.252], [5.672, 6.67, 7.748], [6.789, 10.482, 5.844], [5.194, 10.15, 5.603], [2.853, 9.718, 9.744], [0.418, 5.762, 12.095], [5.534, 3.272, 6.51], [9.332, 9.423, 10.617], [0.074, 8.82, 5.808], [6.182, 8.06, 8.444], [6.534, 6.389, 6.417], [7.602, 4.289, 5.232], [2.514, 9.981, 5.901], [3.943, 3.288, 6.154], [4.909, 8.094, 12.453], [9.007, 8.393, 6.01], [4.616, 6.527, 12.558], [3.984, 0.674, 7.759], [2.973, 6.073, 6.322], [8.116, 2.613, 7.135], [3.692, 1.853, 5.399], [7.056, 1.823, 10.941], [1.888, 4.206, 9.447], [9.042, 3.619, 7.983], [3.614, 4.779, 5.5], [7.008, 1.477, 5.199], [4.77, 5.992, 11.058], [8.846, 6.849, 5.457], [6.25, 4.147, 17.862], [2.867, 1.743, 9.956], [8.65, 8.45, 7.608], [5.913, 5.393, 8.716], [3.717, 0.512, 9.358], [7.649, 5.258, 15.259], [7.855, 3.238, 10.91], [5.988, 0.712, 11.381], [5.487, 4.866, 10.177], [6.718, 9.938, 12.089], [4.466, 3.649, 9.991], [7.038, 2.917, 5.969], [7.94, 9.607, 9.803], [1.665, 5.462, 7.073], [9.342, 1.378, 14.281], [0.477, 6.184, 24.795], [0.389, 2.121, 10.934], [10.379, 2.621, 18.917], [8.118, 7.926, 22.786], [5.397, 0.93, 22.981], [6.843, 9.784, 20.936], [8.162, 2.674, 24.74], [7.917, 10.228, 16.033], [0.472, 2.685, 24.8], [8.102, 4.1, 16.898], [6.284, 0.733, 16.695], [5.45, 9.506, 19.502], [8.142, 8.022, 20.695], [0.47, 9.687, 24.801], [6.87, 4.425, 24.368], [2.813, 7.699, 20.64], [3.972, 8.041, 18.945], [3.081, 6.243, 12.995], [8.952, 8.359, 18.893], [8.987, 6.195, 21.114], [8.118, 4.423, 22.782], [8.162, 9.671, 24.746], [5.397, 4.43, 22.977], [1.62, 7.936, 24.372], [0.147, 0.932, 22.984], [9.696, 0.938, 16.199], [2.868, 7.942, 22.785], [7.657, 2.182, 16.702], [1.245, 5.895, 14.985], [8.118, 0.922, 22.788], [5.397, 7.933, 22.979], [9.349, 2.65, 21.061], [8.151, 8.371, 16.967], [0.145, 7.935, 22.985], [4.282, 2.681, 23.267], [6.868, 7.926, 24.37], [4.15, 10.086, 16.754], [6.262, 0.862, 18.958], [1.618, 0.935, 24.375], [8.167, 6.17, 24.741], [9.533, 2.68, 23.269], [1.792, 8.047, 17.034], [5.721, 2.678, 24.795], [2.913, 9.687, 24.745], [0.822, 0.991, 18.242], [4.128, 2.918, 21.036], [2.638, 4.639, 20.66], [10.431, 9.907, 19.079], [8.135, 4.348, 20.679], [3.934, 4.634, 19.053], [4.668, 2.175, 17.465], [7.822, 1.039, 20.669], [2.868, 4.433, 22.781], [2.918, 6.185, 24.736], [2.915, 2.688, 24.743], [9.535, 6.179, 23.268], [3.95, 9.561, 21.113], [1.533, 6.279, 20.385], [4.041, 6.229, 21.177], [9.531, 9.682, 23.272], [6.866, 0.925, 24.372], [1.794, 9.624, 20.176], [5.724, 6.179, 24.791], [4.285, 6.182, 23.263], [6.317, 7.66, 19.897], [0.147, 4.43, 22.983], [6.767, 2.713, 20.601], [9.033, 0.924, 19.086], [1.622, 4.433, 24.37], [4.28, 9.682, 23.27], [5.72, 9.678, 24.798], [2.868, 0.939, 22.788], [6.27, 9.157, 17.686], [3.008, 10.283, 20.3], [1.781, 4.785, 13.444], [5.695, 5.983, 18.611], [8.907, 4.156, 18.828], [7.501, 6.368, 17.867], [3.627, 0.632, 19.479], [3.159, 0.772, 14.519], [0.983, 0.062, 15.287], [7.262, 7.725, 13.587], [1.402, 0.509, 12.989], [5.524, 5.853, 13.745], [10.2, 1.722, 12.544], [9.983, 9.59, 17.114], [9.993, 2.92, 16.907], [6.374, 5.186, 20.271], [4.818, 2.579, 19.24], [1.853, 0.446, 14.255], [0.883, 8.094, 15.289], [9.319, 10.452, 11.823], [9.451, 9.662, 21.067], [2.839, 8.345, 14.821], [0.761, 3.277, 13.94], [6.352, 7.482, 15.857], [5.57, 1.603, 15.079], [1.437, 3.39, 19.789], [4.1, 8.259, 16.541], [9.48, 7.508, 15.688], [4.161, 6.406, 16.751]]}, "structure_after_r2SCAN": {"cell_angstrom": [10.5, 10.5, 30.0], "elements": "O O Si O O Si O O O O Si Si O Si O O Si Si Si O Si O O O Si Si O O O O Si Si O O O O Si O O O O O Si O Si Si O Si O O O O Si O O O O O O O O Si O Si Si Si O O Si O O O O O Hf O O O O O O Hf Hf Hf Hf O Hf Hf O O O O O O O Hf O Hf O O O O O O Hf O Hf Hf O O Hf O Hf O O O O O Hf Hf Hf O O Hf O O O Hf O O O Hf Hf O O Hf O O O O Hf Hf O O O B U U O O O O O O O O U O O O U B U O O O O O O O U O O", "tags": "10011100110111100111001010010100011010000001010000110001011001111111010121122121211112211111222221211221122211222122111111112222111221221211222211111111111111111111111111111", "positions_angstrom": [[8.846, 3.185, 12.106], [4.109, 6.675, 7.328], [1.584, 4.051, 7.851], [9.506, 8.086, 11.332], [6.81, 4.382, 11.006], [2.841, 3.508, 10.443], [2.352, 7.379, 5.575], [8.678, 5.124, 7.468], [5.117, 0.225, 10.121], [8.737, 3.462, 9.525], [1.629, 8.667, 6.296], [7.09, 6.747, 14.805], [1.505, 7.887, 10.613], [1.454, 9.012, 9.428], [5.667, 10.135, 14.498], [1.655, 8.47, 7.922], [7.398, 9.168, 8.384], [0.47, 7.606, 11.846], [6.324, 9.13, 13.353], [5.128, 1.419, 12.507], [3.836, 0.393, 6.153], [2.869, 3.189, 7.383], [2.21, 3.599, 11.969], [0.127, 3.354, 7.687], [4.999, 1.149, 14.091], [7.943, 5.652, 6.104], [7.91, 9.407, 5.284], [0.016, 9.739, 9.54], [6.96, 10.434, 7.464], [0.808, 8.462, 13.231], [5.672, 6.67, 7.748], [6.789, 10.482, 5.844], [5.194, 10.15, 5.603], [2.66, 10.011, 9.736], [0.587, 6.057, 12.274], [5.534, 3.272, 6.51], [9.321, 9.565, 10.636], [0.074, 8.82, 5.808], [6.182, 8.06, 8.444], [6.534, 6.389, 6.417], [7.602, 4.289, 5.232], [2.514, 9.981, 5.901], [3.943, 3.288, 6.154], [5.021, 8.277, 12.927], [9.007, 8.393, 6.01], [5.006, 6.689, 12.698], [3.984, 0.674, 7.759], [2.973, 6.073, 6.322], [8.116, 2.613, 7.135], [3.692, 1.853, 5.399], [7.072, 1.8, 10.719], [1.828, 4.269, 9.444], [9.042, 3.619, 7.983], [3.614, 4.779, 5.5], [7.008, 1.477, 5.199], [5.446, 6.487, 11.168], [8.846, 6.849, 5.457], [6.785, 4.683, 17.742], [3.207, 2.018, 9.964], [8.65, 8.45, 7.608], [5.913, 5.393, 8.716], [3.738, 0.626, 9.358], [8.169, 5.634, 15.279], [7.871, 3.198, 10.842], [6.042, 0.745, 11.326], [5.6, 5.131, 10.289], [6.793, 10.035, 12.126], [4.25, 4.295, 10.469], [7.038, 2.917, 5.969], [7.91, 9.607, 9.829], [1.665, 5.462, 7.073], [9.738, 1.642, 14.172], [0.974, 6.722, 24.777], [0.446, 2.045, 10.605], [10.925, 3.086, 18.88], [8.614, 8.463, 22.768], [5.894, 1.468, 22.963], [7.344, 10.289, 20.902], [8.658, 3.212, 24.722], [8.289, 10.656, 15.957], [0.968, 3.222, 24.782], [8.678, 4.466, 16.84], [6.662, 1.17, 16.611], [5.946, 10.031, 19.475], [8.633, 8.553, 20.681], [0.967, 10.225, 24.783], [7.366, 4.963, 24.35], [3.301, 8.221, 20.652], [4.437, 8.593, 18.942], [3.508, 6.092, 12.909], [9.459, 8.872, 18.901], [9.458, 6.714, 21.088], [8.614, 4.961, 22.764], [8.658, 10.208, 24.728], [5.893, 4.968, 22.96], [2.116, 8.473, 24.354], [0.644, 1.47, 22.966], [10.038, 1.399, 16.07], [3.364, 8.479, 22.767], [8.11, 2.59, 16.623], [1.587, 6.382, 14.999], [8.614, 1.46, 22.77], [5.893, 8.471, 22.962], [9.843, 3.174, 21.049], [8.618, 8.904, 17.02], [0.641, 8.473, 22.967], [4.778, 3.218, 23.249], [7.364, 8.463, 24.353], [4.497, 10.59, 16.883], [6.78, 1.357, 18.912], [2.114, 1.473, 24.357], [8.663, 6.707, 24.723], [10.029, 3.217, 23.251], [2.113, 8.648, 17.095], [6.217, 3.216, 24.777], [3.41, 10.224, 24.727], [1.401, 1.464, 18.302], [4.628, 3.464, 21.024], [3.181, 5.16, 20.618], [10.974, 10.404, 19.035], [8.653, 4.869, 20.644], [4.475, 5.093, 18.994], [5.191, 2.724, 17.461], [8.369, 1.528, 20.656], [3.365, 4.971, 22.764], [3.415, 6.723, 24.718], [3.412, 3.226, 24.726], [10.031, 6.717, 23.251], [4.481, 10.086, 21.106], [2.054, 6.796, 20.349], [4.545, 6.764, 21.156], [10.027, 10.22, 23.254], [7.363, 1.463, 24.354], [2.32, 10.161, 20.181], [6.221, 6.716, 24.774], [4.782, 6.72, 23.245], [6.831, 8.158, 19.815], [0.643, 4.968, 22.966], [7.28, 3.205, 20.573], [9.567, 1.425, 19.071], [2.119, 4.97, 24.352], [4.777, 10.22, 23.252], [6.216, 10.216, 24.78], [3.364, 1.477, 22.77], [6.702, 9.637, 17.624], [3.535, 10.822, 20.308], [1.909, 5.031, 13.539], [6.287, 6.51, 18.456], [9.398, 4.579, 18.788], [8.136, 6.861, 17.91], [4.168, 1.199, 19.52], [3.474, 1.266, 14.582], [1.337, 0.507, 15.288], [7.469, 8.117, 13.921], [1.782, 0.874, 12.978], [5.942, 6.033, 13.871], [10.517, 1.929, 12.351], [10.365, 10.114, 17.086], [10.487, 3.328, 16.852], [6.872, 5.655, 20.139], [5.41, 3.12, 19.238], [2.196, 0.87, 14.256], [1.183, 8.548, 15.262], [9.441, 10.683, 11.771], [9.948, 10.199, 21.052], [3.071, 8.808, 14.831], [0.647, 3.816, 14.105], [6.554, 7.522, 16.165], [5.924, 2.063, 15.014], [1.931, 3.934, 19.781], [4.298, 8.763, 16.657], [9.828, 7.955, 15.721], [4.239, 6.943, 16.836]]}, "run_times": ["melt and quench of 2 cells with the learned potential PET-MAD, 64 runs (173 atoms): 2,401 to 6,276 s each on 4 vCPUs (AMD EPYC, Intel Xeon).", "r²SCAN relaxation, 126 runs (173 atoms): 574 to 7,458 s each on 16 vCPUs (AMD EPYC, Intel Xeon).", "HSE06 single point, 4 runs (173 atoms): 693 to 2,666 s each on 16 vCPUs (AMD EPYC, Intel Xeon)."]}